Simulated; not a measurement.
{"formula": "Ti2V4Si3C3", "space_group": "C2/c", "property": "relaxed structure and formation energy", "method": {"name": "r²SCAN", "program": "dft", "known_error": "On alloys and other crystals with few anions or none in our tests, it missed measured formation enthalpies by 0.05 eV per atom and volumes by 1.5% on average. Its competing phases and elements may have used any of our builds. Put on one zero, their energies agreed within 0.13 meV per atom in nine of ten, but about one magnetic run in fifty ended in another state."}, "notes": ["A learned potential took the relaxation's first steps, and DFT finished it. No distortion of lower symmetry was looked for, except any that an order of spins or orbitals brings, so the crystal may be unstable against one.", "The hull is built from a list of measured and predicted phases of these elements, in the same method. Most of those were relaxed by a learned potential and then loosely by DFT, which in a few left the potential's cell as it was.", "In our tests the cohesive energies of 22 transition metals missed by 0.4 eV per atom on average, and a compound carries its elements' errors in proportion.", "The states at the Fermi level are averaged over about 0.1 eV.", "A label such as V1 counts that element's sites, in the structure's order.", "The formation energy is relative to ω-Ti (lower in r²SCAN than its usual form), bcc V, diamond Si and graphite.", "Our list of phases has no other structure of this formula, so none was compared."], "structure": {"cell": {"a": 8.852, "b": 5.118, "c": 12.696, "beta": 103.56}, "sites": [["Ti", "8f", 0.0485, 0.0824, 0.8988], ["V", "8f", 0.1129, 0.4144, 0.0883], ["V", "8f", 0.2216, 0.4176, 0.4116], ["Si", "4e", 0, 0.5395, 0.25], ["Si", "8f", 0.188, 0.1041, 0.2502], ["C", "4c", 0.25, 0.25, 0], ["C", "8f", 0.0838, 0.2514, 0.5]], "relaxed_in": "r²SCAN", "before_relaxation": {"source": "a calculated one from the Open Quantum Materials Database", "space_group": "C2/c", "cell": {"a": 8.883, "b": 5.131, "c": 12.743, "beta": 103.55}, "sites": [["Ti", "8f", 0.0487, 0.0826, 0.8994], ["V", "8f", 0.113, 0.4143, 0.0883], ["V", "8f", 0.2215, 0.4174, 0.4116], ["Si", "4e", 0, 0.5433, 0.25], ["Si", "8f", 0.1854, 0.1009, 0.2502], ["C", "4c", 0.25, 0.25, 0], ["C", "8f", 0.084, 0.252, 0.5]]}}, "values": {"formation_energy_eV_per_atom": -0.688, "energy_above_hull_meV_per_atom": 56, "cohesive_energy_eV_per_atom": 6.1, "band_gap_eV": 0.0, "states_at_fermi_level_per_eV_per_atom": 0.53, "unenhanced_sommerfeld_coefficient_mJ_per_K2_per_mol_of_atoms": 1.24, "density_g_per_cm3": 4.99, "volume_Å3_per_atom": 11.65, "magnetic_order": "none", "dimensions_of_bonding": 3, "is_polar": false, "nearest_neighbours_Å": {"V–C": 2.02, "Ti–C": 2.12, "V–Si": 2.56}, "neighbours": {"Ti": "3 C at 2.12 Å, 3 Si (1 at 2.65, 1 at 2.66 and 1 at 2.67 Å), 8 V at 2.89 to 2.97 Å and 1 Ti at 3.01 Å", "V1 and V2": "3 C at 2.02 to 2.03 Å, 3 Si at 2.56 to 2.57 Å, 5 V at 2.77 to 2.96 Å and 4 Ti at 2.89 to 2.97 Å", "Si1 and Si2": "4 V at 2.56 to 2.57 Å, 2 Ti at 2.65 to 2.67 Å and 4 Si at 2.78 Å", "C1 and C2": "4 V at 2.02 to 2.03 Å and 2 Ti at 2.12 Å [CV₄Ti₂ octahedron, angles 86 to 94°]"}, "lowest_mixture_of_other_formulas": [{"formula": "V10Si6C", "space_group": "P-31m", "share_of_atoms": 0.567, "formation_energy_eV_per_atom": -0.683, "structure_is_by_analogy": true}, {"formula": "TiC", "space_group": "Fm-3m", "share_of_atoms": 0.333, "formation_energy_eV_per_atom": -0.98, "structure_is_from": "the Materials Project"}, {"formula": "SiC", "space_group": "P6_3mc", "share_of_atoms": 0.1, "formation_energy_eV_per_atom": -0.3, "structure_is_from": "the Materials Project"}], "energy_above_that_mixture_meV_per_atom": 56}, "notes_on_the_results": {"notes": ["Through its 3 C, Ti shares edges with 1 Ti and 2 V, and corners with 1 Ti (Ti–C–Ti 180°) and 8 V. Through its 3 C, each V shares edges with 1 Ti and 2 V, and corners with 4 Ti and 5 V (V–C–V 93 to 180°). That count leaves out Si.", "No lower state came from starting with parallel or opposed spins."]}, "run_times": {"relaxation_and_ground_state": ["The learned potential PET-OMat, first guess at the structure, which DFT may not use (24 atoms): 10 s on 4 vCPUs (AMD EPYC).", "r²SCAN single point (24 atoms, 36 k-points, spin-polarised): 55 s on 4 vCPUs (Intel Xeon).", "r²SCAN single point, 13 runs: from 6 s (24 atoms, 120 k-points, light settings) to 33 s (48 atoms, 60 k-points, spin-polarised, light settings) on 16 vCPUs, summing to 4.2 min.", "r²SCAN relaxation, 2 runs (24 atoms): 33 s (144 k-points, 6 steps) and 41 s (300 k-points, 4 steps) on 16 vCPUs.", "r²SCAN single point with band energies (24 atoms, 160 k-points, bands at 233 k-points): 30 s on 16 vCPUs (AMD EPYC).", "Together these used 99 vCPU-minutes."]}}